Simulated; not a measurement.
{"formula": "Nd10OSe14", "space_group": "I4_1/acd", "property": "relaxed structure and ground state", "method": {"name": "r²SCAN+D4", "program": "our DFT code", "in_general": "The crystal is relaxed with density functional theory in our DFT code, a plane-wave PAW code, using r²SCAN+D4, with spin. That is r²SCAN, a meta-GGA functional, with the D4 correction for dispersion forces. DFT starts from a learned potential's guess (PET-MAD or PET-OMat) where that lies near the starting structure, and from the starting structure too where the guess goes far. A few collinear magnetic orders are tried wherever a moment survives, and the relaxation keeps the starting symmetry unless such an order lowers it. All this is at 0 K, for perfectly ordered crystals, without zero-point energy, spin–orbit coupling or a Hubbard U. D4 adds an attraction between pairs of atoms, whose strength goes by their elements, their numbers of neighbours and their estimated charges, and a term for triples. For many elements the pairs' strength can change abruptly with the number of neighbours, which put steps of up to 40 meV per atom in the energies of their measured crystals as we scaled the cells. Such steps turned up with Be, Na, Mg, K, Ca, Cr, Mn, Fe, Co, Ni, Rb, Sr, Tc, Ru, Pd, In, Sn, Cs, Ba, Eu, Re, Os, Tl and Pb, though seldom with some of them. Smaller ones, of up to about 7 meV per atom, also turned up with some of the other elements, most often Mo and W.", "caveats": ["Holding 4f in the core leaves false steps in formation energy. Beyond La's own error against measurement, our sesquioxides in plain r²SCAN are bound too weakly by 0.4 eV for each Pr, 0.25 for Nd and 0.1 for Sm, and too strongly by up to 0.1 for Tb to Er and 0.2 for Tm.", "The steps are smaller in alloys. The energy above competing phases mostly cancels these steps. A frozen 4f shell overstates the lanthanides' contraction. In our r²SCAN tests against measured cells, insulators' volumes were typically 2% too large with Pr or Nd and 1 to 2% too small with Dy to Tm, against 0.5% too large with Y, La or Lu.", "Our PAW files hold the 4f electrons of Nd in the core, as those of a trivalent ion, so its 4f moments and levels are left out unless a method treats that shell by name."]}, "notes": ["Nd is calculated as trivalent, with its 4f electrons held in the core, so their moment and levels are left out. Its PAW file is pslibrary's, regenerated by Quantum ESPRESSO 7.5's atomic code with an added f projector that was set by agreement with VASP.", "Holding 4f in the core leaves false steps in formation energy. Beyond La's own error against measurement, our sesquioxides in plain r²SCAN are bound too weakly by 0.4 eV for each Pr, 0.25 for Nd and 0.1 for Sm, and too strongly by up to 0.1 for Tb to Er and 0.2 for Tm. Gd's and Lu's, with 4f in the valence, are 0.15 and 0.2 too weak on that scale. The steps are smaller in alloys. The energy above competing phases mostly cancels these steps. A frozen 4f shell overstates the lanthanides' contraction. In our r²SCAN tests against measured cells, insulators' volumes were typically 2% too large with Pr or Nd and 1 to 2% too small with Dy to Tm, against 0.5% too large with Y, La or Lu."], "values": {"volume_Å3_per_atom": 25.46, "density_g_per_cm3": 6.69, "formation_energy_eV_per_atom": -2.322, "band_gap_eV": 1.75, "least_direct_gap_eV": 1.78, "magnetic_order_without_4f_moments": "none"}, "structure": {"origin_choice": 2, "cell": {"a": 15.674, "c": 20.727}, "sites": [["Nd", "16f", 0.1338, 0.3838, 0.125], ["Nd", "32g", 0.0051, 0.121, 0.8096], ["Nd", "32g", 0.1294, 0.0273, 0.0474], ["O", "8a", 0, 0.25, 0.375], ["Se", "16e", 0.3534, 0, 0.25], ["Se", "32g", 0.0228, 0.1184, 0.5026], ["Se", "32g", 0.0384, 0.0704, 0.1718], ["Se", "32g", 0.1562, 0.0717, 0.907]], "relaxed_in": "r²SCAN+D4", "starting_structure": "a measured one from the Crystallography Open Database", "before_relaxation": {"space_group": "I4_1/acd", "origin_choice": 2, "cell": {"a": 15.598, "c": 20.629}, "sites": [["Nd", "16f", 0.1338, 0.3838, 0.125], ["Nd", "32g", 0.0046, 0.1208, 0.8093], ["Nd", "32g", 0.1296, 0.0269, 0.0474], ["O", "8a", 0, 0.25, 0.375], ["Se", "16e", 0.354, 0, 0.25], ["Se", "32g", 0.0225, 0.1188, 0.5024], ["Se", "32g", 0.0388, 0.0706, 0.1716], ["Se", "32g", 0.157, 0.0711, 0.9073]]}}, "measured": ["The calculation began from the structure of COD 1508489 (Weber et al., Crystals, 2012, doi:10.3390/cryst2031136)."], "notes_on_the_results": {"notes": ["Relaxed Nd₁₀OSe₁₄: space group I4_1/acd, 100 atoms in the primitive cell, 25.46 Å³ per atom, 6.69 g/cm³", "Neighbours: Nd1 has 8 Se at 2.96 to 3.17 Å. Nd2 has 1 O at 2.44 Å and 7 Se at 2.89 to 3.45 Å [1 more Se at 4.02 Å]. Nd3 has 8 Se (7 at 2.93 to 3.06 and 1 at 3.56 Å) and 1 Nd at 3.83 Å. O has 4 Nd at 2.44 Å. Se1 has 6 Nd (2 at 2.95 and 4 at 3.17 Å). Se2 has 5 Nd (4 at 2.89 to 3.08 and 1 at 3.45 Å). Se3 has 5 Nd at 2.96 to 3.10 Å. Se4 has 6 Nd at 2.99 to 3.56 Å.", "Formation energy: −2.322 eV per atom, from double hcp Nd (space group P6_3/mmc), O₂ molecules and trigonal Se (space group P3_121).", "Magnetism: no moments survive from a start with parallel spins. Nd's 4f moment is left out, since its 4f electrons are held in the core.", "Band gap (r²SCAN+D4): 1.75 eV, indirect, from Γ to a point near k = (0, 0, 0.33). At their nearest, the two edges' k-points lie 0.10 Å⁻¹ apart. The least direct gap is 1.78 eV, at Γ. Here k is in the reciprocal axes of the conventional cell."]}, "run_times": {"this_calculation": ["The learned potential PET-OMat, first guess at the structure, which DFT may not use (100 atoms): 11 s on 4 vCPUs (AMD EPYC).", "Our DFT code, r²SCAN+D4 single point, 2 runs (100 atoms): 45 s (16 k-points) and 3.5 min (4 k-points, spin-polarised) on 16 vCPUs.", "Our DFT code, r²SCAN+D4 relaxation (100 atoms, 4 k-points, 6 steps): 70 s on 16 vCPUs (AMD EPYC).", "Our DFT code, r²SCAN+D4 single point with band energies, 2 runs (100 atoms, 4 k-points): 75 s (bands at 14 k-points) and 1.9 min (bands at 25 k-points) on 16 vCPUs (AMD EPYC).", "Together these used 2.3 vCPU-hours."]}}